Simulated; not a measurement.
{"material": "amorphous Al₂O₃ on Ga₂AsSb", "family": "amorphous insulators on silicon, germanium and other cubic channels", "design": {"channel": "Ga2AsSb", "host": "Al", "guest": null, "share": 0.2, "nitrogen": 0}, "what": "one periodic stack of amorphous Al₂O₃ and Ga₂AsSb(001), with two interfaces", "formula": "Al68Ga48As20O114Sb20", "method": "A stack is periodic, with two abrupt interfaces on Ga₂AsSb(001), and has no native oxide, interlayer, hydrogen or fixed charge. Both of the channel's faces end in Ga. The insulator has just enough extra anions to take the electrons of the faces' cut bonds. The channel is an unstrained, ordered cell of eight atoms, and not a random alloy. The insulator was melted and quenched between the faces by the learned potential PET-MAD, with every mass set to 25 u, under restraints that keep the channel whole, its back bonds free of anions, the anions apart and the film unpolarised. Then r²SCAN relaxed it for up to about eight steps at one k-point, with the channel's inner planes held, and lined up the two sides by the potentials at their atoms. The insulator's edges are medians over 6 cells of the glass alone, which PET-MAD quenched and r²SCAN relaxed. They are from PBE0 with 1/ε∞ of exact exchange, in one snapshot of PET-MAD's zero-point and 300 K vibrations. The channel's edges are HSE06's at r²SCAN's lattice, with the valence edge raised as spin–orbit coupling raises r²SCAN's. The code is our DFT code, but for the channel's lattice and spin–orbit shift and the glass's ε∞, which are VASP's.", "check_against_measurements": {"summary": "This method failed its check, against internal photoemission from one group on 12 channels and photoemission from seven groups on silicon. Between channels, a change in the insulator's conduction edge over the channel's valence edge was 0.68 eV off (root mean square), where 0.5 was allowed and predicting no change gives 0.70. A change of insulator was 0.69 eV off for electrons, against 0.64, and 0.87 for holes, against 0.92. Without silica, both were about twice as far off as predicting no change. Against internal photoemission, the conduction edges of insulators other than silica lay 0.5 eV too low on silicon, on average, and 0.5 eV too high on germanium. Barriers for holes were 0.7 eV too high on average, and Al₂O₃'s and HfO₂'s on silicon 0.9 to 2.3 eV too high. Nine of the alloy channels weren't compared, SiGe among them. The channel's gap, which the barrier for electrons subtracts, is unchecked, as are the density, the permittivity and the bonds.", "properties": {}}, "caveats": ["The potential feels no long-range field, and it sets where the ions near the interface end up, and so the interface's dipole. Melting eight pairs again in r²SCAN moved their mean barriers by up to 0.7 eV, and the standard errors leave that out.", "A stack has a gap if r²SCAN gives it over 0.3 eV at its one k-point. The others are averaged in, and the mean is unsound if they are the majority.", "By our own rule, a cell is partly crystallised if its cations' strongest Bragg peak is over half a perfect crystal's. Glassy ones have 0.15 to 0.4 of it, and some lie between.", "The hybrid's gaps of these glasses can miss those of real films by about 2 eV either way. Silica's is 9.9 eV against a measured 8.9 (Afanas'ev and Stesmans, 2000)."], "this_stack": {"electron_barrier_ev": 1.562, "hole_barrier_ev": 5.283, "r2scan_gap_at_one_k_point_ev": 1.17}, "mean_of_all_stacks": {"electron_barrier_ev": 2.647, "hole_barrier_ev": 4.198, "percent_with_a_gap": 100.0}, "partly_crystallised": false, "strongest_bragg_peak_of_the_cations": 0.165, "mean_atom_of_the_channel_faces": {"bonds_to_insulator_anions": 2.062, "bonds_to_insulator_cations": 0.312, "bonds_along_the_face": 0.0, "share_with_under_four_bonds": 0.062}, "largest_force_left_ev_angstrom": 0.12, "quench_ps": 13.8, "structure_from_learned_potential": {"lattice_angstrom": [[11.814, 0.0, 0.0], [0.0, 11.814, 0.0], [0.0, 0.0, 32.168]], "sites_fractional": [["Ga", 0.0384, 0.026, 0.4733], ["Ga", 0.236, 0.2515, 0.4532], ["Ga", 0.0129, 0.5043, 0.4516], ["Ga", 0.1897, 0.7323, 0.4723], ["Ga", 0.4982, 0.0122, 0.4549], ["Ga", 0.7981, 0.3059, 0.4531], ["Ga", 0.5298, 0.4948, 0.456], ["Ga", 0.7172, 0.8006, 0.4688], ["As", 0.1289, 0.381, 0.4084], ["Sb", 0.3826, 0.1442, 0.409], ["As", 0.126, 0.8795, 0.4208], ["Sb", 0.3759, 0.6301, 0.4194], ["As", 0.6529, 0.391, 0.4068], ["Sb", 0.8891, 0.1257, 0.4204], ["As", 0.6254, 0.8935, 0.4107], ["Sb", 0.8634, 0.6464, 0.4201], ["Ga", 0.0107, 0.2479, 0.3673], ["Ga", 0.2465, 0.0024, 0.3697], ["Ga", 0.0062, 0.7548, 0.3715], ["Ga", 0.2539, 0.5082, 0.3674], ["Ga", 0.5249, 0.264, 0.3658], ["Ga", 0.7514, 0.0082, 0.3682], ["Ga", 0.5088, 0.7489, 0.3697], ["Ga", 0.7586, 0.5207, 0.3648], ["As", 0.125, 0.125, 0.3213], ["Sb", 0.375, 0.375, 0.3213], ["As", 0.125, 0.625, 0.3213], ["Sb", 0.375, 0.875, 0.3213], ["As", 0.625, 0.125, 0.3213], ["Sb", 0.875, 0.375, 0.3213], ["As", 0.625, 0.625, 0.3213], ["Sb", 0.875, 0.875, 0.3213], ["Ga", 0.0087, 0.0, 0.2754], ["Ga", 0.2413, 0.25, 0.2754], ["Ga", 0.0087, 0.5, 0.2754], ["Ga", 0.2413, 0.75, 0.2754], ["Ga", 0.5087, 0.0, 0.2754], ["Ga", 0.7413, 0.25, 0.2754], ["Ga", 0.5087, 0.5, 0.2754], ["Ga", 0.7413, 0.75, 0.2754], ["As", 0.125, 0.375, 0.2295], ["Sb", 0.375, 0.125, 0.2295], ["As", 0.125, 0.875, 0.2295], ["Sb", 0.375, 0.625, 0.2295], ["As", 0.625, 0.375, 0.2295], ["Sb", 0.875, 0.125, 0.2295], ["As", 0.625, 0.875, 0.2295], ["Sb", 0.875, 0.625, 0.2295], ["Ga", 0.0087, 0.25, 0.1836], ["Ga", 0.2413, 0.0, 0.1836], ["Ga", 0.0087, 0.75, 0.1836], ["Ga", 0.2413, 0.5, 0.1836], ["Ga", 0.5087, 0.25, 0.1836], ["Ga", 0.7413, 0.0, 0.1836], ["Ga", 0.5087, 0.75, 0.1836], ["Ga", 0.7413, 0.5, 0.1836], ["As", 0.125, 0.125, 0.1377], ["Sb", 0.375, 0.375, 0.1377], ["As", 0.125, 0.625, 0.1377], ["Sb", 0.375, 0.875, 0.1377], ["As", 0.625, 0.125, 0.1377], ["Sb", 0.875, 0.375, 0.1377], ["As", 0.625, 0.625, 0.1377], ["Sb", 0.875, 0.875, 0.1377], ["Ga", 0.005, 0.0085, 0.0923], ["Ga", 0.2423, 0.2459, 0.0894], ["Ga", 0.0149, 0.4962, 0.0897], ["Ga", 0.2349, 0.755, 0.0914], ["Ga", 0.5031, 0.0051, 0.0913], ["Ga", 0.7331, 0.2603, 0.0909], ["Ga", 0.4991, 0.51, 0.0933], ["Ga", 0.7514, 0.738, 0.0939], ["As", 0.1109, 0.3557, 0.0446], ["Sb", 0.3766, 0.1232, 0.0388], ["As", 0.1258, 0.8919, 0.0478], ["Sb", 0.3629, 0.6263, 0.0437], ["As", 0.615, 0.3934, 0.0479], ["Sb", 0.8734, 0.1367, 0.0444], ["As", 0.6232, 0.8626, 0.0555], ["Sb", 0.8872, 0.6295, 0.0427], ["Ga", 0.9793, 0.1828, 0.9736], ["Ga", 0.2156, 0.0182, 0.9931], ["Ga", 0.0039, 0.786, 0.0011], ["Ga", 0.2758, 0.4362, 0.0137], ["Ga", 0.4944, 0.2818, 0.9987], ["Ga", 0.7649, 0.9602, 0.0158], ["Ga", 0.5226, 0.7395, 0.0066], ["Ga", 0.7153, 0.5373, 0.0031], ["O", 0.9362, 0.9075, 0.8226], ["Al", 0.5945, 0.655, 0.5422], ["O", 0.5531, 0.4567, 0.7114], ["O", 0.6616, 0.947, 0.6835], ["O", 0.1081, 0.1245, 0.7037], ["O", 0.0685, 0.769, 0.5158], ["Al", 0.8529, 0.2027, 0.6423], ["O", 0.6288, 0.6981, 0.6823], ["O", 0.6254, 0.6486, 0.977], ["O", 0.3302, 0.839, 0.889], ["Al", 0.9858, 0.3444, 0.7158], ["O", 0.8094, 0.8144, 0.6445], ["O", 0.1996, 0.4871, 0.8122], ["Al", 0.2258, 0.2378, 0.7077], ["Al", 0.6124, 0.6014, 0.8366], ["Al", 0.0072, 0.1313, 0.5656], ["O", 0.0994, 0.5109, 0.8802], ["Al", 0.4848, 0.0421, 0.5512], ["Al", 0.3847, 0.9932, 0.8], ["Al", 0.4779, 0.7571, 0.7771], ["O", 0.3677, 0.3579, 0.9808], ["O", 0.7689, 0.454, 0.5603], ["Al", 0.9162, 0.4499, 0.9418], ["Al", 0.8182, 0.0219, 0.8535], ["O", 0.1242, 0.5817, 0.4847], ["Al", 0.6662, 0.1053, 0.6981], ["Al", 0.422, 0.3519, 0.5262], ["O", 0.9635, 0.7091, 0.8842], ["Al", 0.9456, 0.8427, 0.5331], ["Al", 0.8724, 0.4741, 0.6637], ["O", 0.6128, 0.5387, 0.5096], ["Al", 0.6593, 0.5664, 0.7117], ["O", 0.3144, 0.7698, 0.6232], ["Al", 0.2683, 0.592, 0.778], ["Al", 0.408, 0.1392, 0.8618], ["Al", 0.8684, 0.2302, 0.8994], ["O", 0.5637, 0.8673, 0.8894], ["Al", 0.4368, 0.8153, 0.5033], ["O", 0.384, 0.9792, 0.6223], ["O", 0.9657, 0.3076, 0.9306], ["Al", 0.2729, 0.0855, 0.61], ["O", 0.9666, 0.725, 0.6947], ["Al", 0.3298, 0.6107, 0.5473], ["Al", 0.572, 0.8316, 0.6998], ["O", 0.7087, 0.9555, 0.8227], ["O", 0.1119, 0.9048, 0.8844], ["O", 0.2883, 0.9831, 0.7567], ["O", 0.4475, 0.3832, 0.7915], ["Al", 0.6427, 0.3165, 0.8501], ["Al", 0.8265, 0.6465, 0.8874], ["O", 0.8939, 0.5817, 0.6277], ["O", 0.1562, 0.1366, 0.5749], ["O", 0.7269, 0.4807, 0.6711], ["Al", 0.8246, 0.933, 0.6825], ["Al", 0.6799, 0.3502, 0.9427], ["Al", 0.5251, 0.9869, 0.6429], ["O", 0.1048, 0.0998, 0.9672], ["O", 0.6215, 0.2197, 0.9627], ["O", 0.9206, 0.3962, 0.4768], ["Al", 0.5943, 0.7455, 0.9219], ["O", 0.9704, 0.1241, 0.6209], ["O", 0.9244, 0.462, 0.8102], ["O", 0.843, 0.1366, 0.9404], ["O", 0.6929, 0.0769, 0.8837], ["Al", 0.2316, 0.8389, 0.7535], ["O", 0.9496, 0.2589, 0.5525], ["O", 0.216, 0.829, 0.6978], ["O", 0.369, 0.4667, 0.8776], ["O", 0.0755, 0.8986, 0.7477], ["Al", 0.1668, 0.9674, 0.8393], ["Al", 0.0604, 0.054, 0.6576], ["O", 0.872, 0.936, 0.8956], ["O", 0.9392, 0.6924, 0.7777], ["Al", 0.2408, 0.1605, 0.5309], ["O", 0.5215, 0.3086, 0.6426], ["O", 0.0127, 0.5476, 0.9592], ["O", 0.3726, 0.2937, 0.7124], ["Al", 0.6466, 0.3955, 0.5267], ["O", 0.5495, 0.638, 0.8869], ["Al", 0.9774, 0.8525, 0.8719], ["O", 0.5041, 0.2637, 0.862], ["O", 0.8464, 0.5093, 0.8998], ["Al", 0.4264, 0.9132, 0.9215], ["O", 0.3965, 0.8979, 0.4631], ["Al", 0.5959, 0.2342, 0.6009], ["O", 0.5671, 0.8439, 0.6196], ["Al", 0.1758, 0.2132, 0.8142], ["O", 0.1961, 0.5614, 0.6567], ["O", 0.5671, 0.0849, 0.5971], ["Al", 0.9447, 0.8486, 0.7723], ["Al", 0.2047, 0.8228, 0.9222], ["O", 0.519, 0.3627, 0.4859], ["Al", 0.5079, 0.4958, 0.8974], ["O", 0.6956, 0.9694, 0.9607], ["O", 0.0565, 0.3022, 0.8243], ["O", 0.5866, 0.8473, 0.7538], ["O", 0.9152, 0.3254, 0.6668], ["Al", 0.1995, 0.506, 0.7048], ["Al", 0.749, 0.2313, 0.7574], ["O", 0.0837, 0.7682, 0.9521], ["O", 0.319, 0.719, 0.5088], ["O", 0.1046, 0.0744, 0.8081], ["O", 0.9905, 0.9989, 0.5331], ["Al", 0.2453, 0.5567, 0.867], ["Al", 0.8829, 0.3779, 0.5315], ["O", 0.2158, 0.1984, 0.7618], ["O", 0.4997, 0.0679, 0.8208], ["O", 0.3177, 0.6438, 0.8291], ["Al", 0.585, 0.9908, 0.8603], ["O", 0.1848, 0.9885, 0.64], ["O", 0.3003, 0.279, 0.5071], ["Al", 0.8397, 0.5861, 0.5737], ["O", 0.7589, 0.6407, 0.8372], ["Al", 0.6937, 0.1051, 0.9381], ["Al", 0.4328, 0.4099, 0.7403], ["Al", 0.9052, 0.296, 0.8114], ["Al", 0.0711, 0.8295, 0.6856], ["O", 0.9018, 0.2696, 0.7548], ["O", 0.5629, 0.433, 0.9399], ["O", 0.9501, 0.4932, 0.7117], ["Al", 0.3054, 0.8888, 0.6591], ["O", 0.44, 0.8969, 0.55], ["O", 0.0811, 0.7673, 0.633], ["O", 0.5459, 0.6385, 0.7917], ["O", 0.8872, 0.1669, 0.8491], ["O", 0.7401, 0.2915, 0.8073], ["Al", 0.6807, 0.7482, 0.6292], ["O", 0.3384, 0.7288, 0.7569], ["Al", 0.7011, 0.9428, 0.7691], ["O", 0.4634, 0.0517, 0.9019], ["O", 0.6982, 0.6644, 0.5834], ["Al", 0.3206, 0.7856, 0.8402], ["O", 0.7877, 0.4189, 0.9715], ["O", 0.5836, 0.7622, 0.5033], ["Al", 0.0691, 0.6305, 0.9195], ["O", 0.5984, 0.4587, 0.8524], ["O", 0.4904, 0.8095, 0.9564], ["O", 0.2946, 0.2474, 0.8459], ["O", 0.1391, 0.6051, 0.743], ["O", 0.7248, 0.262, 0.6259], ["Al", 0.071, 0.6247, 0.5352], ["O", 0.7363, 0.302, 0.894], ["O", 0.3571, 0.118, 0.5619], ["O", 0.202, 0.8405, 0.8113], ["O", 0.9173, 0.7373, 0.5744], ["Al", 0.4289, 0.2217, 0.6702], ["O", 0.1911, 0.6252, 0.5708], ["O", 0.5475, 0.3153, 0.5593], ["Al", 0.8378, 0.585, 0.7949], ["Al", 0.3969, 0.3572, 0.8397], ["O", 0.8244, 0.8444, 0.5038], ["O", 0.7485, 0.7484, 0.9176], ["O", 0.1577, 0.1296, 0.4861], ["O", 0.3225, 0.507, 0.7358], ["O", 0.5456, 0.0689, 0.5042], ["O", 0.7506, 0.3044, 0.5073], ["O", 0.6796, 0.2602, 0.7106], ["O", 0.9757, 0.9418, 0.6742], ["O", 0.6987, 0.0879, 0.7527], ["O", 0.9593, 0.5292, 0.5448], ["O", 0.292, 0.1859, 0.6533], ["O", 0.4432, 0.8858, 0.6854], ["O", 0.2979, 0.0368, 0.8422], ["O", 0.1354, 0.3623, 0.7085], ["Al", 0.9958, 0.6254, 0.7322], ["Al", 0.9352, 0.7297, 0.6311], ["Al", 0.7997, 0.8779, 0.9379], ["O", 0.8741, 0.8695, 0.985], ["O", 0.2844, 0.9248, 0.9538], ["Al", 0.0662, 0.4517, 0.8324], ["Al", 0.6336, 0.3633, 0.6742], ["O", 0.8064, 0.0907, 0.6759], ["O", 0.4609, 0.6755, 0.5686], ["O", 0.826, 0.8968, 0.7411], ["O", 0.4316, 0.8562, 0.8134], ["Al", 0.1486, 0.0571, 0.7537], ["O", 0.7514, 0.5682, 0.7526], ["Al", 0.4353, 0.8093, 0.594], ["O", 0.5247, 0.1084, 0.6785], ["O", 0.3665, 0.4751, 0.5432], ["O", 0.2112, 0.6702, 0.9041], ["Al", 0.1957, 0.6739, 0.6232]]}, "structure_after_r2scan": {"lattice_angstrom": [[11.814, 0.0, 0.0], [0.0, 11.814, 0.0], [0.0, 0.0, 32.168]], "sites_fractional": [["Ga", 0.0307, 0.0181, 0.4721], ["Ga", 0.2286, 0.245, 0.4527], ["Ga", 0.0067, 0.4972, 0.4508], ["Ga", 0.1843, 0.7238, 0.4706], ["Ga", 0.4918, 0.0062, 0.4545], ["Ga", 0.7925, 0.3016, 0.4511], ["Ga", 0.5243, 0.4875, 0.455], ["Ga", 0.7097, 0.7934, 0.4677], ["As", 0.1255, 0.377, 0.408], ["Sb", 0.3789, 0.1417, 0.4093], ["As", 0.1223, 0.8754, 0.421], ["Sb", 0.372, 0.6244, 0.4193], ["As", 0.6492, 0.39, 0.4058], ["Sb", 0.8851, 0.122, 0.4199], ["As", 0.6209, 0.8903, 0.4103], ["Sb", 0.8601, 0.6434, 0.4206], ["Ga", 0.0078, 0.2442, 0.367], ["Ga", 0.2437, 0.0003, 0.3697], ["Ga", 0.0034, 0.7529, 0.3715], ["Ga", 0.251, 0.505, 0.3667], ["Ga", 0.5211, 0.261, 0.3656], ["Ga", 0.7482, 0.0054, 0.368], ["Ga", 0.5057, 0.746, 0.3695], ["Ga", 0.7576, 0.5199, 0.3645], ["As", 0.125, 0.125, 0.3213], ["Sb", 0.375, 0.375, 0.3213], ["As", 0.125, 0.625, 0.3213], ["Sb", 0.375, 0.875, 0.3213], ["As", 0.625, 0.125, 0.3213], ["Sb", 0.875, 0.375, 0.3213], ["As", 0.625, 0.625, 0.3213], ["Sb", 0.875, 0.875, 0.3213], ["Ga", 0.0087, 0.0, 0.2754], ["Ga", 0.2413, 0.25, 0.2754], ["Ga", 0.0087, 0.5, 0.2754], ["Ga", 0.2413, 0.75, 0.2754], ["Ga", 0.5087, 0.0, 0.2754], ["Ga", 0.7413, 0.25, 0.2754], ["Ga", 0.5087, 0.5, 0.2754], ["Ga", 0.7413, 0.75, 0.2754], ["As", 0.125, 0.375, 0.2295], ["Sb", 0.375, 0.125, 0.2295], ["As", 0.125, 0.875, 0.2295], ["Sb", 0.375, 0.625, 0.2295], ["As", 0.625, 0.375, 0.2295], ["Sb", 0.875, 0.125, 0.2295], ["As", 0.625, 0.875, 0.2295], ["Sb", 0.875, 0.625, 0.2295], ["Ga", 0.0087, 0.25, 0.1836], ["Ga", 0.2413, 0.0, 0.1836], ["Ga", 0.0087, 0.75, 0.1836], ["Ga", 0.2413, 0.5, 0.1836], ["Ga", 0.5087, 0.25, 0.1836], ["Ga", 0.7413, 0.0, 0.1836], ["Ga", 0.5087, 0.75, 0.1836], ["Ga", 0.7413, 0.5, 0.1836], ["As", 0.125, 0.125, 0.1377], ["Sb", 0.375, 0.375, 0.1377], ["As", 0.125, 0.625, 0.1377], ["Sb", 0.375, 0.875, 0.1377], ["As", 0.625, 0.125, 0.1377], ["Sb", 0.875, 0.375, 0.1377], ["As", 0.625, 0.625, 0.1377], ["Sb", 0.875, 0.875, 0.1377], ["Ga", 0.0043, 0.0088, 0.0916], ["Ga", 0.2439, 0.2429, 0.0898], ["Ga", 0.0141, 0.4961, 0.09], ["Ga", 0.2347, 0.7546, 0.0912], ["Ga", 0.5029, 0.0035, 0.0914], ["Ga", 0.733, 0.2594, 0.0907], ["Ga", 0.4975, 0.5103, 0.0929], ["Ga", 0.752, 0.7368, 0.0936], ["As", 0.1084, 0.3521, 0.0458], ["Sb", 0.3718, 0.1152, 0.0381], ["As", 0.1209, 0.8878, 0.0467], ["Sb", 0.3581, 0.6233, 0.0427], ["As", 0.6112, 0.389, 0.0476], ["Sb", 0.8686, 0.1326, 0.043], ["As", 0.6197, 0.8583, 0.0549], ["Sb", 0.8821, 0.6235, 0.0416], ["Ga", 0.9696, 0.1732, 0.9713], ["Ga", 0.2075, 0.0113, 0.9914], ["Ga", 0.9961, 0.7803, 0.0005], ["Ga", 0.2708, 0.4325, 0.0143], ["Ga", 0.4874, 0.2748, 1.0], ["Ga", 0.7595, 0.9552, 0.0147], ["Ga", 0.5181, 0.7352, 0.006], ["Ga", 0.7088, 0.5305, 0.0019], ["O", 0.9232, 0.8945, 0.8208], ["Al", 0.585, 0.6456, 0.5406], ["O", 0.5406, 0.4437, 0.709], ["O", 0.6489, 0.9347, 0.6826], ["O", 0.0949, 0.1121, 0.7019], ["O", 0.0578, 0.7596, 0.5144], ["Al", 0.8404, 0.19, 0.6406], ["O", 0.6172, 0.6848, 0.6807], ["O", 0.6185, 0.6427, 0.9758], ["O", 0.3181, 0.8275, 0.8874], ["Al", 0.9732, 0.3317, 0.7141], ["O", 0.7972, 0.8018, 0.6438], ["O", 0.188, 0.4726, 0.8102], ["Al", 0.2133, 0.2258, 0.7061], ["Al", 0.5987, 0.5904, 0.8352], ["Al", 0.9964, 0.1214, 0.5642], ["O", 0.0861, 0.5013, 0.8777], ["Al", 0.4748, 0.0309, 0.5504], ["Al", 0.3711, 0.9815, 0.7982], ["Al", 0.4642, 0.7457, 0.7755], ["O", 0.3628, 0.3532, 0.9822], ["O", 0.7605, 0.444, 0.5591], ["Al", 0.9042, 0.4398, 0.9395], ["Al", 0.8032, 0.0118, 0.8524], ["O", 0.1193, 0.5733, 0.4834], ["Al", 0.6534, 0.0928, 0.6968], ["Al", 0.4144, 0.3429, 0.5245], ["O", 0.9508, 0.6991, 0.8825], ["Al", 0.9363, 0.8338, 0.5322], ["Al", 0.8611, 0.461, 0.6616], ["O", 0.6063, 0.5295, 0.5082], ["Al", 0.6472, 0.5524, 0.7098], ["O", 0.3032, 0.7581, 0.6219], ["Al", 0.2556, 0.579, 0.7762], ["Al", 0.3944, 0.1282, 0.8599], ["Al", 0.8547, 0.2196, 0.8977], ["O", 0.5499, 0.8556, 0.8872], ["Al", 0.4285, 0.8074, 0.5019], ["O", 0.3718, 0.9671, 0.6216], ["O", 0.9531, 0.2976, 0.9279], ["Al", 0.2608, 0.0725, 0.6089], ["O", 0.9554, 0.7123, 0.6929], ["Al", 0.3208, 0.6019, 0.5458], ["Al", 0.5599, 0.8185, 0.6981], ["O", 0.6951, 0.9446, 0.8214], ["O", 0.0993, 0.8935, 0.8825], ["O", 0.2746, 0.9709, 0.7551], ["O", 0.4344, 0.372, 0.7896], ["Al", 0.6293, 0.3059, 0.8487], ["Al", 0.8135, 0.637, 0.8857], ["O", 0.8828, 0.5699, 0.6262], ["O", 0.1451, 0.127, 0.5741], ["O", 0.7157, 0.4672, 0.6694], ["Al", 0.812, 0.9207, 0.6813], ["Al", 0.6681, 0.3411, 0.9417], ["Al", 0.5126, 0.9747, 0.6422], ["O", 0.0984, 0.0943, 0.9647], ["O", 0.6123, 0.2108, 0.9621], ["O", 0.9157, 0.3874, 0.4755], ["Al", 0.583, 0.7361, 0.9208], ["O", 0.9569, 0.1111, 0.6192], ["O", 0.9116, 0.4498, 0.8082], ["O", 0.8318, 0.1254, 0.9385], ["O", 0.679, 0.0664, 0.8827], ["Al", 0.2184, 0.8265, 0.752], ["O", 0.9392, 0.2499, 0.5517], ["O", 0.2035, 0.8167, 0.6963], ["O", 0.3563, 0.4555, 0.876], ["O", 0.0623, 0.8853, 0.7461], ["Al", 0.1532, 0.9557, 0.8374], ["Al", 0.0472, 0.0417, 0.6558], ["O", 0.8596, 0.9266, 0.894], ["O", 0.9249, 0.6798, 0.7757], ["Al", 0.2307, 0.1515, 0.5303], ["O", 0.5086, 0.2958, 0.6412], ["O", 0.0012, 0.5365, 0.9569], ["O", 0.3602, 0.2811, 0.7112], ["Al", 0.6384, 0.3857, 0.5252], ["O", 0.5377, 0.6276, 0.8857], ["Al", 0.9642, 0.8425, 0.8704], ["O", 0.491, 0.2523, 0.8599], ["O", 0.8342, 0.4997, 0.8976], ["Al", 0.4133, 0.9021, 0.9204], ["O", 0.3887, 0.8931, 0.4627], ["Al", 0.584, 0.2229, 0.5995], ["O", 0.5553, 0.8318, 0.6192], ["Al", 0.1628, 0.2009, 0.8124], ["O", 0.184, 0.5508, 0.6552], ["O", 0.5548, 0.0736, 0.5968], ["Al", 0.9317, 0.8357, 0.7707], ["Al", 0.1931, 0.8127, 0.9209], ["O", 0.5112, 0.354, 0.4842], ["Al", 0.4947, 0.4858, 0.8963], ["O", 0.6852, 0.9602, 0.96], ["O", 0.0433, 0.2899, 0.8222], ["O", 0.5742, 0.8347, 0.7524], ["O", 0.9033, 0.3121, 0.6651], ["Al", 0.1865, 0.494, 0.7031], ["Al", 0.7347, 0.2197, 0.756], ["O", 0.0732, 0.7582, 0.9508], ["O", 0.3101, 0.7125, 0.5085], ["O", 0.0912, 0.0623, 0.8061], ["O", 0.9819, 0.9899, 0.5318], ["Al", 0.2318, 0.5447, 0.8653], ["Al", 0.8742, 0.3692, 0.5298], ["O", 0.2027, 0.186, 0.76], ["O", 0.4858, 0.0562, 0.8191], ["O", 0.3019, 0.6323, 0.8272], ["Al", 0.5705, 0.9806, 0.8594], ["O", 0.1717, 0.9757, 0.6385], ["O", 0.292, 0.2698, 0.507], ["Al", 0.8305, 0.5766, 0.572], ["O", 0.7453, 0.6287, 0.8355], ["Al", 0.6821, 0.0955, 0.9374], ["Al", 0.4207, 0.3984, 0.7384], ["Al", 0.8918, 0.2847, 0.8096], ["Al", 0.059, 0.8176, 0.684], ["O", 0.888, 0.2572, 0.7531], ["O", 0.5517, 0.4243, 0.9384], ["O", 0.9381, 0.4804, 0.7098], ["Al", 0.2936, 0.8763, 0.658], ["O", 0.4315, 0.8861, 0.5493], ["O", 0.0696, 0.7552, 0.6315], ["O", 0.5313, 0.6268, 0.7904], ["O", 0.8724, 0.1566, 0.8473], ["O", 0.7261, 0.2812, 0.8056], ["Al", 0.669, 0.736, 0.6279], ["O", 0.3249, 0.7163, 0.7553], ["Al", 0.6879, 0.9308, 0.7678], ["O", 0.4497, 0.0401, 0.8997], ["O", 0.6878, 0.6535, 0.5821], ["Al", 0.3065, 0.7734, 0.8389], ["O", 0.7771, 0.4103, 0.9695], ["O", 0.5743, 0.7529, 0.5018], ["Al", 0.057, 0.621, 0.9179], ["O", 0.584, 0.4477, 0.8508], ["O", 0.481, 0.8016, 0.9554], ["O", 0.2821, 0.2359, 0.8436], ["O", 0.1255, 0.5915, 0.7417], ["O", 0.7122, 0.2514, 0.625], ["Al", 0.0629, 0.6157, 0.5332], ["O", 0.7227, 0.292, 0.8925], ["O", 0.3453, 0.1041, 0.561], ["O", 0.1891, 0.8288, 0.8097], ["O", 0.9057, 0.7278, 0.5734], ["Al", 0.4166, 0.2093, 0.669], ["O", 0.1818, 0.6142, 0.5692], ["O", 0.5389, 0.3056, 0.5579], ["Al", 0.8243, 0.5724, 0.7933], ["Al", 0.3839, 0.3464, 0.8378], ["O", 0.8145, 0.8385, 0.5034], ["O", 0.7374, 0.7402, 0.9157], ["O", 0.1494, 0.1222, 0.485], ["O", 0.3102, 0.4954, 0.7337], ["O", 0.5389, 0.06, 0.5044], ["O", 0.7435, 0.2974, 0.505], ["O", 0.6664, 0.2477, 0.709], ["O", 0.9631, 0.9296, 0.6727], ["O", 0.6855, 0.0758, 0.7514], ["O", 0.9503, 0.5211, 0.5429], ["O", 0.2797, 0.1731, 0.6523], ["O", 0.4306, 0.8728, 0.6846], ["O", 0.2841, 0.0253, 0.8402], ["O", 0.1228, 0.3502, 0.7066], ["Al", 0.9824, 0.6128, 0.7304], ["Al", 0.9235, 0.718, 0.6299], ["Al", 0.7892, 0.8692, 0.9371], ["O", 0.8667, 0.864, 0.9834], ["O", 0.2732, 0.9149, 0.9521], ["Al", 0.0539, 0.4395, 0.8303], ["Al", 0.6227, 0.3498, 0.6719], ["O", 0.7927, 0.078, 0.6738], ["O", 0.4521, 0.665, 0.5675], ["O", 0.8133, 0.8854, 0.7397], ["O", 0.4168, 0.8443, 0.8116], ["Al", 0.1353, 0.045, 0.7519], ["O", 0.7387, 0.5539, 0.7509], ["Al", 0.4245, 0.7979, 0.5929], ["O", 0.5115, 0.0957, 0.6779], ["O", 0.36, 0.4672, 0.5408], ["O", 0.1993, 0.6592, 0.9023], ["Al", 0.1843, 0.6626, 0.6216]]}, "definitions": "The barrier for holes is the channel's valence edge less the insulator's, and that for electrons is the insulator's conduction edge less the channel's. By our own rule, the glass's valence edge passes over one filled level for every 20 anions, which in oxides usually puts it 0.2 to 0.7 eV under the highest, and with nitrogen can put it further. Its conduction edge passes over up to as many empty levels that are spread over fewer than ten atoms.", "run_times": ["r²SCAN and HSE06 on the channel's crystal in our DFT code (8 atoms): 91 s on 16 vCPUs (AMD EPYC).", "melt, quench and vibrations of the glass with PET-MAD, 6 runs (125 atoms): 1,840 to 2,189 s each on 4 vCPUs (Intel Xeon).", "r²SCAN relaxation of the glass in our DFT code, 6 runs (125 atoms): 111 to 282 s each on 16 vCPUs (AMD EPYC, Intel Xeon).", "levels of the glass in our DFT code, once with HSE06 and twice with dielectric-dependent PBE0, 6 runs (125 atoms): 141 to 354 s each on 16 vCPUs (AMD EPYC, Intel Xeon).", "melt and quench of the insulator on the channel with PET-MAD, 10 runs (270 atoms): 1,065 to 2,149 s each on 16 vCPUs (AMD EPYC, Intel Xeon).", "r²SCAN relaxation of the stack in our DFT code, 10 runs (270 atoms): 179 to 765 s each on 16 vCPUs (AMD EPYC, Intel Xeon)."]}